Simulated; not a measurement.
{"material": "amorphous Hf₀.₆Mg₀.₄O₁.₆ on monolayer MoTe₂", "family": "amorphous insulators on monolayer channels", "design": {"channel": "MoTe2", "host": "Hf", "guest": "Mg", "share": 0.4, "nitrogen": 0}, "what": "one periodic stack of amorphous Hf₀.₆Mg₀.₄O₁.₆ and monolayer MoTe₂, with two interfaces", "formula": "Hf34Mg23Mo12H8O95Te24", "method": "A stack is periodic, with one perfect trigonal prismatic sheet of 12 formula units between the two faces of a film of the insulator. The film was melted and quenched alone by the learned potential PET-MAD, with every mass set to 25 u, and four hydrogens on each face, which extra anions balance (two H₂O in an oxide). Restraints kept it within 21 Å, the anions apart, and each hydrogen on an anion near its face. That potential, with D3's dispersion, laid the sheet on the film and set the stack's height. Then r²SCAN+rVV10 relaxed its atoms for up to about eight steps at Γ, and r²SCAN at one other k-point lined up the sheet and the film's middle by the potentials at their atoms. The insulator's edges are medians over 6 cells of the glass alone, which PET-MAD quenched and r²SCAN relaxed. They are from PBE0 with 1/ε∞ of exact exchange, in one snapshot of PET-MAD's zero-point and 300 K vibrations. The sheet is cut from the 2H crystal, as r²SCAN+rVV10 relaxes that. Its edges are the free sheet's in HSE06, each moved as spin–orbit coupling moves r²SCAN's. The code is our DFT code, but for the crystal, the spin–orbit shifts and the glass's ε∞, which are VASP's.", "check_against_measurements": {"summary": "This method failed its check, against 20 barriers for holes by photoemission on MoS₂ and WS₂ of one or more layers. A change of insulator was 1.31 eV off (root mean square), where 0.5 was allowed and predicting no change gives 1.28. The values were 1.0 eV off, and the worst, one each of TiO₂ and ZnO, 2.5 eV. Three changes of channel on silica were 0.95 eV off, against 0.57. Six conduction edges by internal photoemission were from 0.4 eV too low to 1.4 eV too high. These figures are from before hydrogen was tethered to the anions in the melt. The channel's gap, which the barrier for electrons subtracts, is unchecked, as are the density, the permittivity and the bonds.", "properties": {}}, "caveats": ["The barriers rest on the dipoles of the film's faces, which the potential and the assumed amount of hydrogen set, and the standard errors leave that out. The potential feels no long-range field, and nothing keeps a film unpolarised. So a stack's barriers are for the film's middle, between faces whose own can differ by 2 eV. An insulator that is grown on a sheet may meet it quite differently, and its screening of the sheet's gap isn't included.", "A stack has a gap if r²SCAN gives it over 0.3 eV at its one k-point. The others are averaged in, and the mean is unsound if they are the majority.", "By our own rule, a cell is partly crystallised if its cations' strongest Bragg peak is over half a perfect crystal's. Glassy ones have 0.15 to 0.4 of it, and some lie between.", "The hybrid's gaps of these glasses can miss those of real films by about 2 eV either way. Silica's is 9.9 eV against a measured 8.9 (Afanas'ev and Stesmans, 2000).", "The quick quench leaves defects in some films, such as molecules of water, or silicon with under four anions."], "this_stack": {"electron_barrier_ev": 2.123, "hole_barrier_ev": 2.742, "r2scan_gap_at_one_k_point_ev": 1.518}, "mean_of_all_stacks": {"electron_barrier_ev": 2.439, "hole_barrier_ev": 2.426, "percent_with_a_gap": 100.0}, "partly_crystallised": false, "strongest_bragg_peak_of_the_cations": 0.176, "closest_pair_across_without_hydrogen": {"atoms": "Te–O", "angstrom": 2.99}, "hydrogens_on_no_anion": 0, "quench_ps": 13.8, "structure_from_learned_potential": {"lattice_angstrom": [[12.271, 0.0, 0.0], [-6.135, 10.627, 0.0], [0.0, 0.0, 24.043]], "sites_fractional": [["Mo", 0.1875, 0.6655, 0.0674], ["Te", 0.853, 0.331, 0.9929], ["Te", 0.8547, 0.331, 0.1424], ["Mo", 0.3534, 0.9983, 0.0685], ["Te", 0.0211, 0.6655, 0.9935], ["Te", 0.0218, 0.6639, 0.1437], ["Mo", 0.1859, 0.1641, 0.0676], ["Te", 0.8579, 0.8316, 0.9943], ["Te", 0.8534, 0.8315, 0.1427], ["Mo", 0.3538, 0.4987, 0.0672], ["Te", 0.0196, 0.164, 0.992], ["Te", 0.0204, 0.1654, 0.1422], ["Mo", 0.5204, 0.8347, 0.068], ["Te", 0.1873, 0.4985, 0.9922], ["Te", 0.1861, 0.4979, 0.141], ["Mo", 0.5208, 0.3303, 0.0674], ["Te", 0.186, 0.9965, 0.9938], ["Te", 0.1874, 0.9999, 0.1434], ["Mo", 0.6888, 0.6653, 0.0674], ["Te", 0.3529, 0.3298, 0.9932], ["Te", 0.3542, 0.3315, 0.1412], ["Mo", 0.8543, 0.9984, 0.0677], ["Te", 0.5221, 0.6694, 0.9942], ["Te", 0.5218, 0.6666, 0.1411], ["Mo", 0.6869, 0.165, 0.0681], ["Te", 0.3537, 0.8327, 0.9927], ["Te", 0.3528, 0.8314, 0.1432], ["Mo", 0.8557, 0.4983, 0.0684], ["Te", 0.5197, 0.1623, 0.9927], ["Te", 0.5203, 0.1655, 0.143], ["Mo", 0.0218, 0.8312, 0.0696], ["Te", 0.6899, 0.4972, 0.9938], ["Te", 0.6871, 0.4978, 0.142], ["Mo", 0.0202, 0.3311, 0.0668], ["Te", 0.6874, 0.9986, 0.9929], ["Te", 0.688, 0.9992, 0.1426], ["O", 0.2742, 0.3851, 0.3961], ["Mg", 0.3207, 0.8723, 0.5874], ["Hf", 0.1519, 0.8749, 0.6784], ["O", 0.6346, 0.7035, 0.5433], ["O", 0.9912, 0.6945, 0.675], ["Hf", 0.4472, 0.2205, 0.334], ["O", 0.0645, 0.316, 0.5742], ["O", 0.8275, 0.7554, 0.7149], ["Mg", 0.8072, 0.8758, 0.3469], ["Hf", 0.5069, 0.5719, 0.5904], ["O", 0.4549, 0.6993, 0.6211], ["Hf", 0.6305, 0.6935, 0.8468], ["O", 0.1166, 0.8656, 0.7629], ["O", 0.1764, 0.5275, 0.631], ["O", 0.3123, 0.7145, 0.3968], ["O", 0.5658, 0.5719, 0.7719], ["O", 0.509, 0.9143, 0.3312], ["Mg", 0.8563, 0.4392, 0.5351], ["Mg", 0.1272, 0.0162, 0.3264], ["O", 0.2602, 0.2014, 0.3362], ["O", 0.2353, 0.7628, 0.6601], ["O", 0.1121, 0.0185, 0.4112], ["O", 0.7475, 0.3766, 0.8351], ["O", 0.8699, 0.8264, 0.4122], ["Hf", 0.8592, 0.4222, 0.7648], ["O", 0.4095, 0.5856, 0.3463], ["Hf", 0.3152, 0.3957, 0.3142], ["O", 0.5996, 0.204, 0.3398], ["Hf", 0.1733, 0.5323, 0.5446], ["Hf", 0.0751, 0.3497, 0.6698], ["O", 0.9575, 0.4347, 0.6876], ["Hf", 0.5187, 0.3671, 0.4754], ["O", 0.2209, 0.5162, 0.7315], ["O", 0.7869, 0.8901, 0.4927], ["O", 0.0439, 0.1883, 0.4091], ["O", 0.7756, 0.4719, 0.6067], ["O", 0.3733, 0.3862, 0.7318], ["Mg", 0.986, 0.1638, 0.3292], ["Mg", 0.6467, 0.4527, 0.8583], ["Hf", 0.321, 0.6661, 0.6771], ["Hf", 0.7324, 0.7002, 0.4727], ["Mg", 0.779, 0.855, 0.5768], ["Mg", 0.0847, 0.6215, 0.3451], ["O", 0.9346, 0.0252, 0.5876], ["O", 0.0306, 0.2559, 0.7413], ["Mg", 0.8963, 0.9306, 0.6768], ["O", 0.0722, 0.9787, 0.6625], ["O", 0.8527, 0.2035, 0.3568], ["O", 0.741, 0.2462, 0.729], ["O", 0.9874, 0.6075, 0.7849], ["Hf", 0.6772, 0.9714, 0.4771], ["O", 0.297, 0.7477, 0.7833], ["O", 0.5266, 0.9206, 0.8637], ["Hf", 0.3068, 0.2098, 0.6795], ["O", 0.4642, 0.7017, 0.7285], ["O", 0.3372, 0.3118, 0.4924], ["O", 0.809, 0.2752, 0.5676], ["O", 0.126, 0.2981, 0.2871], ["O", 0.0279, 0.5689, 0.5597], ["Mg", 0.7865, 0.3189, 0.6463], ["O", 0.6486, 0.4977, 0.4221], ["O", 0.353, 0.0538, 0.2949], ["Hf", 0.4952, 0.8462, 0.7882], ["O", 0.2496, 0.1508, 0.5931], ["Hf", 0.3259, 0.8997, 0.3322], ["O", 0.2214, 0.7229, 0.2903], ["Mg", 0.2727, 0.8877, 0.8036], ["O", 0.9528, 0.6423, 0.3766], ["O", 0.2311, 0.4049, 0.8307], ["O", 0.653, 0.7336, 0.3156], ["Mg", 0.5762, 0.5642, 0.3598], ["Hf", 0.9633, 0.0162, 0.4586], ["Hf", 0.3685, 0.5208, 0.7789], ["O", 0.7637, 0.6313, 0.8351], ["O", 0.6364, 0.099, 0.4414], ["O", 0.6231, 0.5909, 0.6581], ["O", 0.4907, 0.2481, 0.7283], ["Hf", 0.0828, 0.9917, 0.5751], ["O", 0.0373, 0.1121, 0.8462], ["O", 0.1114, 0.1419, 0.5074], ["Hf", 0.8805, 0.1633, 0.5683], ["O", 0.9964, 0.4108, 0.8121], ["Mg", 0.1367, 0.5819, 0.7886], ["O", 0.1419, 0.7758, 0.4679], ["O", 0.6165, 0.988, 0.7216], ["O", 0.44, 0.0083, 0.774], ["Mg", 0.404, 0.1543, 0.7985], ["O", 0.4552, 0.6703, 0.8355], ["Mg", 0.5885, 0.3466, 0.5911], ["Hf", 0.8443, 0.9702, 0.8279], ["O", 0.6822, 0.0088, 0.5609], ["O", 0.1525, 0.8701, 0.5881], ["Mg", 0.0171, 0.7333, 0.5353], ["O", 0.601, 0.6849, 0.4199], ["O", 0.8875, 0.1919, 0.6554], ["O", 0.5454, 0.5237, 0.8904], ["O", 0.0163, 0.898, 0.5013], ["O", 0.6008, 0.2135, 0.6322], ["O", 0.7549, 0.503, 0.7285], ["O", 0.2607, 0.0177, 0.8476], ["O", 0.2372, 0.1439, 0.7566], ["O", 0.7049, 0.9425, 0.3887], ["Hf", 0.8048, 0.1153, 0.732], ["O", 0.325, 0.0409, 0.6768], ["Mg", 0.477, 0.106, 0.4596], ["Mg", 0.0517, 0.5908, 0.6424], ["O", 0.3284, 0.485, 0.2423], ["O", 0.4178, 0.2175, 0.4168], ["O", 0.3707, 0.9653, 0.4089], ["Hf", 0.2257, 0.2144, 0.4245], ["Hf", 0.3272, 0.8233, 0.4669], ["Hf", 0.5131, 0.0889, 0.6965], ["Hf", 0.0339, 0.8102, 0.4168], ["Mg", 0.8248, 0.5184, 0.4231], ["Hf", 0.9024, 0.7113, 0.7788], ["O", 0.8831, 0.7711, 0.5921], ["O", 0.5708, 0.474, 0.5416], ["Hf", 0.6655, 0.0909, 0.3618], ["Mg", 0.5732, 0.1, 0.5687], ["O", 0.2877, 0.7152, 0.537], ["O", 0.9427, 0.8729, 0.8202], ["O", 0.4197, 0.9772, 0.5201], ["O", 0.486, 0.3997, 0.316], ["Hf", 0.9687, 0.3289, 0.4224], ["Mg", 0.5875, 0.892, 0.6321], ["O", 0.9605, 0.9998, 0.3133], ["Hf", 0.2216, 0.29, 0.5623], ["O", 0.67, 0.8362, 0.788], ["Hf", 0.5564, 0.4381, 0.7159], ["O", 0.4944, 0.2852, 0.853], ["O", 0.4628, 0.3604, 0.6391], ["O", 0.8828, 0.0063, 0.7439], ["Mg", 0.243, 0.5272, 0.4026], ["O", 0.8377, 0.1351, 0.8169], ["O", 0.8611, 0.64, 0.4849], ["Hf", 0.816, 0.6351, 0.6477], ["O", 0.7209, 0.8627, 0.6514], ["O", 0.478, 0.9635, 0.6319], ["Hf", 0.0502, 0.2818, 0.8202], ["Hf", 0.5093, 0.7658, 0.3785], ["O", 0.5591, 0.251, 0.5154], ["O", 0.1302, 0.4455, 0.4715], ["O", 0.3246, 0.4818, 0.5598], ["Hf", 0.1237, 0.0202, 0.8097], ["O", 0.1448, 0.8622, 0.3471], ["Mg", 0.6499, 0.7389, 0.7143], ["O", 0.865, 0.3954, 0.4543], ["O", 0.7431, 0.8495, 0.8883], ["O", 0.0715, 0.4631, 0.3683], ["O", 0.873, 0.1302, 0.4832], ["O", 0.5054, 0.8304, 0.4581], ["O", 0.1996, 0.2913, 0.6502], ["H", 0.6374, 0.7297, 0.2762], ["H", 0.3991, 0.5677, 0.2365], ["H", 0.1138, 0.3484, 0.2599], ["H", 0.2635, 0.681, 0.2753], ["H", 0.5423, 0.0051, 0.8679], ["H", 0.4572, 0.477, 0.8987], ["H", 0.7071, 0.2895, 0.8457], ["H", 0.4377, 0.2703, 0.8835]]}, "structure_after_r2scan": {"lattice_angstrom": [[12.271, 0.0, 0.0], [-6.135, 10.627, 0.0], [0.0, 0.0, 24.043]], "sites_fractional": [["Mo", 0.1949, 0.6685, 0.0727], ["Te", 0.8597, 0.3335, 0.9973], ["Te", 0.8614, 0.3339, 0.1482], ["Mo", 0.3588, 0.0003, 0.0736], ["Te", 0.0277, 0.6685, 0.9987], ["Te", 0.0278, 0.6667, 0.1482], ["Mo", 0.1932, 0.1661, 0.0729], ["Te", 0.8641, 0.8342, 0.9976], ["Te", 0.8594, 0.8334, 0.1483], ["Mo", 0.3589, 0.5001, 0.0727], ["Te", 0.0258, 0.1661, 0.9978], ["Te", 0.025, 0.1661, 0.1466], ["Mo", 0.5277, 0.8391, 0.0729], ["Te", 0.1937, 0.5015, 0.9973], ["Te", 0.1915, 0.4999, 0.1466], ["Mo", 0.5269, 0.3342, 0.0725], ["Te", 0.1925, 0.9994, 0.9983], ["Te", 0.1933, 0.0017, 0.1491], ["Mo", 0.6967, 0.6686, 0.0719], ["Te", 0.3587, 0.3326, 0.9984], ["Te", 0.3597, 0.3336, 0.1474], ["Mo", 0.8582, 0.998, 0.0724], ["Te", 0.5276, 0.6718, 0.9994], ["Te", 0.5288, 0.6696, 0.1457], ["Mo", 0.6952, 0.168, 0.0732], ["Te", 0.3601, 0.836, 0.9975], ["Te", 0.3605, 0.8349, 0.1484], ["Mo", 0.8614, 0.4994, 0.0732], ["Te", 0.5266, 0.166, 0.9985], ["Te", 0.5274, 0.1684, 0.1477], ["Mo", 0.0276, 0.8348, 0.0743], ["Te", 0.6965, 0.4997, 0.9983], ["Te", 0.6941, 0.501, 0.1472], ["Mo", 0.0257, 0.3343, 0.0719], ["Te", 0.6943, 0.0022, 0.9971], ["Te", 0.6947, 0.0017, 0.1483], ["O", 0.275, 0.3825, 0.3939], ["Mg", 0.3188, 0.8726, 0.5863], ["Hf", 0.1495, 0.8741, 0.6776], ["O", 0.6326, 0.7017, 0.5421], ["O", 0.9885, 0.6931, 0.6727], ["Hf", 0.4463, 0.2191, 0.3319], ["O", 0.0614, 0.3139, 0.5718], ["O", 0.8255, 0.7549, 0.7138], ["Mg", 0.8057, 0.8727, 0.3447], ["Hf", 0.5045, 0.5677, 0.5887], ["O", 0.4538, 0.695, 0.6196], ["Hf", 0.6314, 0.6931, 0.847], ["O", 0.1143, 0.8658, 0.7614], ["O", 0.1743, 0.5243, 0.6293], ["O", 0.3103, 0.7122, 0.3962], ["O", 0.5633, 0.5718, 0.7712], ["O", 0.5078, 0.9118, 0.3303], ["Mg", 0.8533, 0.4381, 0.5332], ["Mg", 0.1261, 0.0141, 0.3239], ["O", 0.2588, 0.199, 0.3335], ["O", 0.2338, 0.7615, 0.6604], ["O", 0.1107, 0.0163, 0.4089], ["O", 0.7478, 0.3775, 0.8352], ["O", 0.8674, 0.8207, 0.4105], ["Hf", 0.8566, 0.4231, 0.7631], ["O", 0.4075, 0.5838, 0.347], ["Hf", 0.3153, 0.3947, 0.3121], ["O", 0.5977, 0.2015, 0.3391], ["Hf", 0.1718, 0.5294, 0.5429], ["Hf", 0.0702, 0.3458, 0.6679], ["O", 0.9555, 0.4331, 0.6862], ["Hf", 0.5168, 0.3641, 0.4735], ["O", 0.2202, 0.5201, 0.7309], ["O", 0.7861, 0.8877, 0.4909], ["O", 0.0434, 0.1869, 0.4067], ["O", 0.7724, 0.4713, 0.6063], ["O", 0.3706, 0.3889, 0.7292], ["Mg", 0.9862, 0.1636, 0.3264], ["Mg", 0.6461, 0.4518, 0.8598], ["Hf", 0.3192, 0.6639, 0.6744], ["Hf", 0.7305, 0.6958, 0.472], ["Mg", 0.7763, 0.8544, 0.5753], ["Mg", 0.0822, 0.6155, 0.3429], ["O", 0.9325, 0.0244, 0.5847], ["O", 0.0285, 0.2567, 0.74], ["Mg", 0.8936, 0.9305, 0.6768], ["O", 0.0676, 0.9748, 0.6606], ["O", 0.8513, 0.201, 0.3549], ["O", 0.7394, 0.2471, 0.727], ["O", 0.9862, 0.6086, 0.7832], ["Hf", 0.6769, 0.9693, 0.4747], ["O", 0.2957, 0.7496, 0.79], ["O", 0.5449, 0.933, 0.8618], ["Hf", 0.3047, 0.2098, 0.6772], ["O", 0.4612, 0.704, 0.7278], ["O", 0.3357, 0.3094, 0.4906], ["O", 0.8063, 0.2738, 0.5663], ["O", 0.1272, 0.2988, 0.2841], ["O", 0.0262, 0.5652, 0.5584], ["Mg", 0.7834, 0.3179, 0.6447], ["O", 0.647, 0.4953, 0.4204], ["O", 0.3532, 0.0518, 0.2936], ["Hf", 0.4925, 0.8436, 0.7898], ["O", 0.2454, 0.1475, 0.5915], ["Hf", 0.3244, 0.8975, 0.3308], ["O", 0.2189, 0.72, 0.2891], ["Mg", 0.2691, 0.8899, 0.8046], ["O", 0.9534, 0.6402, 0.3755], ["O", 0.2281, 0.4053, 0.8291], ["O", 0.6494, 0.7318, 0.314], ["Mg", 0.5753, 0.5623, 0.3585], ["Hf", 0.9617, 0.0138, 0.4561], ["Hf", 0.366, 0.5216, 0.7781], ["O", 0.7619, 0.6296, 0.8344], ["O", 0.6347, 0.0957, 0.4387], ["O", 0.6214, 0.5915, 0.6568], ["O", 0.4853, 0.2484, 0.7254], ["Hf", 0.0787, 0.9873, 0.5732], ["O", 0.0342, 0.1128, 0.845], ["O", 0.1096, 0.1389, 0.5049], ["Hf", 0.8776, 0.1615, 0.5666], ["O", 0.9922, 0.4101, 0.8111], ["Mg", 0.1354, 0.5835, 0.7899], ["O", 0.1404, 0.7732, 0.4665], ["O", 0.6127, 0.9875, 0.7229], ["O", 0.4336, 0.0109, 0.773], ["Mg", 0.4007, 0.156, 0.7972], ["O", 0.4552, 0.6706, 0.8354], ["Mg", 0.5865, 0.3455, 0.5895], ["Hf", 0.8408, 0.9703, 0.8283], ["O", 0.6803, 0.007, 0.5588], ["O", 0.1496, 0.8668, 0.5866], ["Mg", 0.0165, 0.7293, 0.5333], ["O", 0.6003, 0.6829, 0.4191], ["O", 0.8841, 0.1886, 0.6539], ["O", 0.5489, 0.5275, 0.894], ["O", 0.0145, 0.8946, 0.4988], ["O", 0.597, 0.2116, 0.6309], ["O", 0.7521, 0.503, 0.7281], ["O", 0.2555, 0.0215, 0.8467], ["O", 0.2324, 0.1436, 0.7536], ["O", 0.7051, 0.9406, 0.3878], ["Hf", 0.8007, 0.1148, 0.7318], ["O", 0.3222, 0.0393, 0.674], ["Mg", 0.4766, 0.1035, 0.4574], ["Mg", 0.0499, 0.589, 0.6413], ["O", 0.3432, 0.5038, 0.2448], ["O", 0.4161, 0.2147, 0.4146], ["O", 0.3686, 0.9622, 0.4077], ["Hf", 0.2246, 0.2119, 0.4224], ["Hf", 0.3258, 0.8208, 0.4659], ["Hf", 0.5092, 0.0871, 0.6957], ["Hf", 0.0338, 0.809, 0.415], ["Mg", 0.8236, 0.5152, 0.4212], ["Hf", 0.8999, 0.7111, 0.7779], ["O", 0.8808, 0.7712, 0.5902], ["O", 0.5709, 0.4739, 0.5387], ["Hf", 0.6643, 0.0885, 0.3593], ["Mg", 0.572, 0.099, 0.5674], ["O", 0.286, 0.7131, 0.5364], ["O", 0.9391, 0.8731, 0.8182], ["O", 0.4188, 0.9757, 0.5187], ["O", 0.4858, 0.3982, 0.3146], ["Hf", 0.9672, 0.3246, 0.4207], ["Mg", 0.5845, 0.8883, 0.6296], ["O", 0.9598, 0.9986, 0.3123], ["Hf", 0.218, 0.2865, 0.5601], ["O", 0.67, 0.834, 0.788], ["Hf", 0.5529, 0.4395, 0.7147], ["O", 0.4867, 0.293, 0.8497], ["O", 0.4597, 0.3632, 0.6358], ["O", 0.8794, 0.007, 0.7435], ["Mg", 0.2418, 0.5238, 0.4012], ["O", 0.8351, 0.1364, 0.8163], ["O", 0.8578, 0.6328, 0.4847], ["Hf", 0.814, 0.6358, 0.646], ["O", 0.7191, 0.8627, 0.6504], ["O", 0.4762, 0.9609, 0.6312], ["Hf", 0.0466, 0.2817, 0.8187], ["Hf", 0.5079, 0.7639, 0.3777], ["O", 0.5595, 0.25, 0.5133], ["O", 0.129, 0.4415, 0.4699], ["O", 0.3221, 0.4785, 0.5581], ["Hf", 0.1193, 0.0218, 0.8076], ["O", 0.1446, 0.8613, 0.3456], ["Mg", 0.6477, 0.7392, 0.714], ["O", 0.8645, 0.392, 0.4524], ["O", 0.7442, 0.8481, 0.889], ["O", 0.0708, 0.4578, 0.3659], ["O", 0.8721, 0.1297, 0.4809], ["O", 0.5042, 0.8283, 0.4573], ["O", 0.1958, 0.2891, 0.6482], ["H", 0.6333, 0.7267, 0.2745], ["H", 0.3995, 0.5911, 0.253], ["H", 0.1115, 0.3535, 0.2609], ["H", 0.26, 0.6792, 0.2719], ["H", 0.5634, 0.0184, 0.8666], ["H", 0.4599, 0.4825, 0.9014], ["H", 0.7408, 0.3055, 0.8545], ["H", 0.4263, 0.2838, 0.8775]]}, "definitions": "The barrier for holes is the channel's valence edge less the insulator's, and that for electrons is the insulator's conduction edge less the channel's. By our own rule, the glass's valence edge passes over one filled level for every 20 anions, which in oxides usually puts it 0.2 to 0.7 eV under the highest, and with nitrogen can put it further. Its conduction edge passes over up to as many empty levels that are spread over fewer than ten atoms.", "run_times": ["r²SCAN and HSE06 on the channel in our DFT code, 2 runs (3 to 12 atoms): 17 to 235 s each on 16 vCPUs (AMD EPYC, Intel Xeon).", "melt, quench and vibrations of the glass with PET-MAD, 6 runs (104 atoms): 1,534 to 2,556 s each on 4 vCPUs (AMD EPYC).", "r²SCAN relaxation of the glass in our DFT code, 6 runs (104 atoms): 89 to 651 s each on 16 vCPUs (AMD EPYC, Intel Xeon).", "levels of the glass in our DFT code, once with HSE06 and twice with dielectric-dependent PBE0, 6 runs (104 atoms): 507 to 1,567 s each on 16 vCPUs (AMD EPYC, Intel Xeon).", "melt and quench of the film with PET-MAD, 16 runs (160 atoms): 1,097 to 3,594 s each on 4 vCPUs (AMD EPYC, Intel Xeon).", "relaxation of the sheet on the film with PET-MAD and D3, 16 runs (196 atoms): 483 to 743 s each on 4 vCPUs (AMD EPYC).", "r²SCAN+rVV10 relaxation of the stack in our DFT code, 16 runs (196 atoms): 129 to 332 s each on 16 vCPUs (AMD EPYC, Intel Xeon)."]}